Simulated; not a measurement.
{"property": "core-level binding energies and their shifts (XPS)", "molecule": "MeSO3H", "molecule_name": "methanesulfonic acid", "structure_from": "One conformer of a single free molecule, which r²SCAN+rVV10 in our DFT code relaxed from the learned potential OrbMol's. Some such vapours are largely dimers, and some of these compounds may never have been made.", "definition": "A binding energy is the energy that takes one electron out of that atom's core shell, with the other electrons relaxed and the nuclei held, as in the main line of an X-ray photoelectron spectrum (XPS). It counts from the vacuum level. A shift is this line less the other, so that a positive one is a higher binding energy. Its initial-state part is the change in the depth of the shell's Kohn–Sham level without a hole, and its final-state part is the rest, which is negative where the hole is better screened. Satellites, multiplets and vibrations are left out.", "method": "Plane-wave PAW DFT in VASP 6.6.1, in r²SCAN, HSE06, RPBE and PBEsol, all on that one structure, with a cutoff of 450 eV, real-space projectors, Gaussian smearing of 0.05 eV and a cube 15 Å wide, with the Coulomb kernel cut off. The PAW files are C, S_GW, O and H. Each energy is the difference of two self-consistent total energies, with and without the hole (ΔSCF). The hole is spherical and has no spin, and the rest of the core is frozen. The runs have no spin. The electron leaves the molecule. With a hole the bands' fillings are held, with few or no empty bands, so VASP's warnings of too few bands and of their order are expected. The energy is minimised until a step gains under 3 meV, or for at most 40 steps (twice, if those still gain over 30), in PBEsol from the ground state's orbitals, and then in each other functional from the last one's. That aims at the state which grows out of the ground state, though where the hole pulls an empty level down, electrons can drift into it. Charges are Bader's, from critic2, and count the hole's own. They're only a rough guide to a shift, since a hole makes its atom's basin swell, and the border between two atoms of one element moves easily.", "scale": "The calculation gives only differences, so each functional is made to match one measured line of each element, which no shift depends on: C 1s at 290.84 eV in CH4 gas (as given by Wang and Chong, 2025); S 2p3/2 at 170.2 eV in H2S gas (as given by Jolly, 1980); O 1s at 539.9 eV in H2O gas (as given by Ozaki et al., 2016).", "known_errors": "Our lab check was on free molecules. r²SCAN missed 90 measured shifts between two gases or two atoms of one by 0.14 eV on average, or 7% of their mean size (HSE06 by 0.16 eV, RPBE by 0.21 eV and PBEsol by 0.17 eV), and by 0.8 at most, and had the right sign in 86 of the 86 of 0.2 eV or more. That met our own marks. On the molecules by which we chose the PAW files, r²SCAN's shifts differed on average from those of all-electron PySCF, whose whole core relaxes, by 0.05 eV for C (1%; 10 molecules; 0.03 eV in the final-state part alone), 0.29 eV for S (6%; 6 molecules; 0.05 eV in the final-state part alone) and 0.03 eV for O (2%; 8 molecules; 0.05 eV in the final-state part alone). A line also depends on its structure: bonds 0.02 Å shorter moved one molecule's Hf 4f by 0.22 eV.", "second_code": "PySCF repeated the shifts on the same structures, also with a spherical hole that has no spin, but always in the line's own shell, and with the whole core relaxed. Its r²SCAN has all electrons, scalar relativity (X2C), and Dyall's triple-zeta basis, with its core functions on the hole's atom. That missed 84 of our check's measured shifts by 0.14 eV on average, or 7%, where VASP's r²SCAN missed them by 0.13. Its CCSD(T) correlates the valence of a Hartree–Fock state, in which our own script holds the hole as a fixed potential. It has no relativity, and def2-TZVP, which is uncontracted on the hole's atom. That missed 59 of our check's measured shifts by 0.07 eV on average, or 3%, where VASP's r²SCAN missed them by 0.10.", "lines": [{"line": "C 1s", "atom": "C1", "which_is": "C bonded to 3 H and S", "atoms_like_it_with_itself": 1, "bond_lengths_ang": {"H": [1.09, 1.09, 1.09], "S": [1.77]}, "binding_energy_eV": {"r²SCAN": 292.13, "HSE06": 292.21, "RPBE": 292.01, "PBEsol": 292.1}, "shifts": [{"from": "free CH4's C bonded to 4 H", "eV": {"r²SCAN": 1.29, "HSE06": 1.37, "RPBE": 1.17, "PBEsol": 1.26}, "initial-state_part_in_r²SCAN_eV": 1.95, "final-state_part_in_r²SCAN_eV": -0.66}], "that_shift_in_PySCF": {"eV": {"r²SCAN": 1.28, "CCSD(T)": 1.32}}, "in_r²SCAN": {"bader_charge_without_and_with_the_hole_e": [-0.16, -1.18]}}, {"line": "S 2p3/2", "atom": "S2", "which_is": "S bonded to 3 O and C", "atoms_like_it_with_itself": 1, "bond_lengths_ang": {"O": [1.42, 1.43, 1.61], "C": [1.77]}, "binding_energy_eV": {"r²SCAN": 174.87, "HSE06": 175.07, "RPBE": 174.53, "PBEsol": 174.55}, "shifts": [{"from": "free H2S's S bonded to 2 H", "eV": {"r²SCAN": 4.67, "HSE06": 4.87, "RPBE": 4.33, "PBEsol": 4.35}, "initial-state_part_in_r²SCAN_eV": 5.01, "final-state_part_in_r²SCAN_eV": -0.34}], "that_shift_in_PySCF": {"eV": {"r²SCAN": 4.33, "CCSD(T)": 4.81}}, "in_r²SCAN": {"bader_charge_without_and_with_the_hole_e": [3.16, 2.34]}}, {"line": "O 1s", "atom": "O3", "which_is": "O bonded to S", "atoms_like_it_with_itself": 2, "bond_lengths_ang": {"S": [1.42]}, "binding_energy_eV": {"r²SCAN": 538.39, "HSE06": 538.4, "RPBE": 538.28, "PBEsol": 538.47}, "shifts": [{"from": "free H2O's O bonded to 2 H", "eV": {"r²SCAN": -1.5, "HSE06": -1.5, "RPBE": -1.62, "PBEsol": -1.43}, "initial-state_part_in_r²SCAN_eV": 0.05, "final-state_part_in_r²SCAN_eV": -1.55}], "that_shift_in_PySCF": {"eV": {"r²SCAN": -1.56, "CCSD(T)": -1.39}}, "in_r²SCAN": {"bader_charge_without_and_with_the_hole_e": [-1.31, -0.71], "range_of_the_like_atoms'_initial-state_shifts_from_this_one_eV": [0.0, 0.09]}}, {"line": "O 1s", "atom": "O4", "which_is": "O bonded to H and S", "atoms_like_it_with_itself": 1, "bond_lengths_ang": {"H": [0.97], "S": [1.61]}, "binding_energy_eV": {"r²SCAN": 540.3, "HSE06": 540.32, "RPBE": 540.11, "PBEsol": 540.25}, "shifts": [{"from": "free H2O's O bonded to 2 H", "eV": {"r²SCAN": 0.4, "HSE06": 0.42, "RPBE": 0.21, "PBEsol": 0.35}, "initial-state_part_in_r²SCAN_eV": 1.73, "final-state_part_in_r²SCAN_eV": -1.33}], "that_shift_in_PySCF": {"eV": {"r²SCAN": 0.38, "CCSD(T)": 0.54}}, "in_r²SCAN": {"bader_charge_without_and_with_the_hole_e": [-1.25, -0.75]}}], "agreement_of_the_functionals": {"shifts_whose_sign_they_agree_on": 4, "shifts_whose_sign_they_disagree_on": 0, "their_mean_span": "0.28 eV, or 14% of the shifts' mean size"}, "structure": {"about": "In Å. The atoms with lines are numbered.", "atoms": ["C1 0.00 0.00 0.00", "S2 -1.75 -0.19 0.19", "O3 -2.17 -1.30 -0.60", "O4 -2.29 1.13 -0.54", "O -2.09 -0.09 1.58", "H 0.23 0.07 -1.06", "H 0.46 -0.89 0.43", "H 0.32 0.89 0.53", "H -2.59 1.74 0.14"]}, "run_times": ["a molecule's ground state and core hole in PySCF, in r²SCAN, 4 runs (9 atoms): 77 to 109 s each on 16 vCPUs (AMD EPYC).", "a molecule's ground state and core hole in PySCF, in CCSD(T), 4 runs (9 atoms): 323 to 628 s each on 16 vCPUs (AMD EPYC, Intel Xeon)."]}